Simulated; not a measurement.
{"series": "exchange with a surface group, as the reaction changes (crystal: AlN; face: (0001)-2×2 with N adatoms; cover of the other sites: H; at a surface N adatom)", "what_changes": "the reaction", "about": "These values are gathered from the members' own records, and the series may have further members that aren't given here. A pair of members is compared in the methods that have both. The methods disagree on it if two put it in opposite orders, each by more than any stated margin, and it's otherwise too close to tell if one is within that margin. Signs are counted likewise. A percentage is null where the mean size is within the margin. Agreement between methods doesn't show that they're right.", "quantities": [{"quantity": "the barrier from the lowest earlier minimum on the surface to the saddle, in eV", "methods_and_checks": ["Plane-wave PAW DFT on slabs in the DFT code, with no zero-point terms. A learned potential proposed the structures, r²SCAN+rVV10 converged them, and any other method is a single point on those. This sort of step hasn't been checked against measurements. Where 17 of our saddles' energies from the gas were set against experiments, mostly for small molecules on silicon and metals, r²SCAN+rVV10 was off by 0.38 eV on average (70% of their mean size), and too low in 16. On the same structures the error was 0.30 eV (55%) in rev-vdW-DF2, 0.28 eV (51%) in RPBE. RPBE has no dispersion term, so can put a state that dispersion binds, as it does a large adsorbed molecule, far too high. The methods' agreement is therefore also counted without it."], "members": [{"member": "Al(CH₃)₃(g) + H* → Al(CH₃)₂* + CH₄(g)", "note": "Its own record lists a doubt. Its barrier is out of a deeper well, in which a ligand has passed to the surface.", "r²SCAN+rVV10": 1.52, "HSE06-D3(BJ)": 1.58, "rev-vdW-DF2": 1.48, "RPBE": 1.47, "ωB97M-V": 1.67}, {"member": "AlCl₃(g) + H* → AlCl₂* + HCl(g)", "note": "The path rises with no saddle."}, {"member": "Ga(CH₃)₃(g) + H* → Ga(CH₃)₂* + CH₄(g)", "note": "Its own record lists a doubt.", "r²SCAN+rVV10": 1.53, "HSE06-D3(BJ)": 1.59, "rev-vdW-DF2": 1.48, "RPBE": 1.49, "ωB97M-V": 1.66}, {"member": "Ga(C₂H₅)₃(g) + H* → Ga(C₂H₅)₂* + C₂H₆(g)", "note": "Only a later part of the step has a saddle."}, {"member": "GaCl₃(g) + H* → GaCl₂* + HCl(g)", "note": "No path was found."}, {"member": "GeH₄(g) + H* → GeH₃* + H₂(g)", "note": "Its value was withheld."}, {"member": "In(CH₃)₃(g) + H* → In(CH₃)₂* + CH₄(g)", "note": "Its own record lists a doubt.", "r²SCAN+rVV10": 1.42, "HSE06-D3(BJ)": 1.51, "rev-vdW-DF2": 1.4, "RPBE": 1.47, "ωB97M-V": 1.62}, {"member": "Mg(C₅H₅)₂(g) + H* → MgC₅H₅* + C₅H₆(g)", "note": "Its own record lists a doubt. Its path starts with one bond already parted, for which no saddle was located. Its path starts with a bond already parted, so its barrier may be only a later part's.", "r²SCAN+rVV10": 1.23, "HSE06-D3(BJ)": 1.33, "rev-vdW-DF2": 1.1, "RPBE": 0.98, "ωB97M-V": 1.43}, {"member": "SiH₄(g) + H* → SiH₃* + H₂(g)", "note": "Its value was withheld."}], "agreement": {"margin": 0.03, "all methods but RPBE": {"on_each_member's_sign": {"agree": 4, "disagree": 0}, "on_each_pair's_order": {"agree": 5, "disagree": 0, "too_close_to_tell": 1}}, "all methods": {"on_each_member's_sign": {"agree": 4, "disagree": 0}, "on_each_pair's_order": {"agree": 3, "disagree": 0, "too_close_to_tell": 3}}, "HSE06-D3(BJ) against r²SCAN+rVV10": {"on_each_member's_sign": {"agree": 4, "disagree": 0}, "on_each_pair's_order": {"agree": 5, "disagree": 0, "too_close_to_tell": 1}, "mean_difference": 0.0775, "mean_absolute_difference_as_percent_of_the_mean_size": 5.4, "mean_absolute_difference_in_changes_between_members_as_percent_of_their_mean_size": 15.0}, "rev-vdW-DF2 against r²SCAN+rVV10": {"on_each_member's_sign": {"agree": 4, "disagree": 0}, "on_each_pair's_order": {"agree": 5, "disagree": 0, "too_close_to_tell": 1}, "mean_difference": -0.06, "mean_absolute_difference_as_percent_of_the_mean_size": 4.2, "mean_absolute_difference_in_changes_between_members_as_percent_of_their_mean_size": 34.0}, "ωB97M-V against r²SCAN+rVV10": {"on_each_member's_sign": {"agree": 4, "disagree": 0}, "on_each_pair's_order": {"agree": 5, "disagree": 0, "too_close_to_tell": 1}, "mean_difference": 0.17, "mean_absolute_difference_as_percent_of_the_mean_size": 11.9, "mean_absolute_difference_in_changes_between_members_as_percent_of_their_mean_size": 26.0}, "RPBE against r²SCAN+rVV10": {"on_each_member's_sign": {"agree": 4, "disagree": 0}, "on_each_pair's_order": {"agree": 3, "disagree": 0, "too_close_to_tell": 3}, "mean_difference": -0.0725, "mean_absolute_difference_as_percent_of_the_mean_size": 6.8, "mean_absolute_difference_in_changes_between_members_as_percent_of_their_mean_size": 91.0}}}, {"quantity": "the largest rise on the whole way from the reactants to the products, any desorption included, in eV", "methods_and_checks": ["Plane-wave PAW DFT on slabs in the DFT code, with no zero-point terms. A learned potential proposed the structures, r²SCAN+rVV10 converged them, and any other method is a single point on those. This sort of step hasn't been checked against measurements. Where 17 of our saddles' energies from the gas were set against experiments, mostly for small molecules on silicon and metals, r²SCAN+rVV10 was off by 0.38 eV on average (70% of their mean size), and too low in 16. On the same structures the error was 0.30 eV (55%) in rev-vdW-DF2, 0.28 eV (51%) in RPBE. RPBE has no dispersion term, so can put a state that dispersion binds, as it does a large adsorbed molecule, far too high. The methods' agreement is therefore also counted without it."], "members": [{"member": "Al(CH₃)₃(g) + H* → Al(CH₃)₂* + CH₄(g)", "note": "Its own record lists a doubt. Its barrier is out of a deeper well, in which a ligand has passed to the surface.", "r²SCAN+rVV10": 1.52, "HSE06-D3(BJ)": 1.58, "rev-vdW-DF2": 1.48, "RPBE": 1.47, "ωB97M-V": 1.67}, {"member": "AlCl₃(g) + H* → AlCl₂* + HCl(g)", "note": "No saddle was found.", "r²SCAN+rVV10": 2.07, "HSE06-D3(BJ)": 2.09, "rev-vdW-DF2": 1.89, "RPBE": 1.42, "ωB97M-V": 2.09}, {"member": "Ga(CH₃)₃(g) + H* → Ga(CH₃)₂* + CH₄(g)", "note": "Its own record lists a doubt.", "r²SCAN+rVV10": 1.53, "HSE06-D3(BJ)": 1.59, "rev-vdW-DF2": 1.48, "RPBE": 1.49, "ωB97M-V": 1.66}, {"member": "Ga(C₂H₅)₃(g) + H* → Ga(C₂H₅)₂* + C₂H₆(g)", "note": "Only a later part of the step has a saddle."}, {"member": "GaCl₃(g) + H* → GaCl₂* + HCl(g)", "note": "No path was found."}, {"member": "GeH₄(g) + H* → GeH₃* + H₂(g)", "note": "Its value was withheld."}, {"member": "In(CH₃)₃(g) + H* → In(CH₃)₂* + CH₄(g)", "note": "Its own record lists a doubt.", "r²SCAN+rVV10": 1.42, "HSE06-D3(BJ)": 1.51, "rev-vdW-DF2": 1.4, "RPBE": 1.47, "ωB97M-V": 1.62}, {"member": "Mg(C₅H₅)₂(g) + H* → MgC₅H₅* + C₅H₆(g)", "note": "Its own record lists a doubt. Its path starts with one bond already parted, for which no saddle was located. Its path starts with a bond already parted, so its barrier may be only a later part's.", "r²SCAN+rVV10": 1.33, "HSE06-D3(BJ)": 1.52, "rev-vdW-DF2": 1.1, "RPBE": 1.98, "ωB97M-V": 1.43}, {"member": "SiH₄(g) + H* → SiH₃* + H₂(g)", "note": "Its value was withheld."}], "agreement": {"margin": 0.03, "all methods but RPBE": {"on_each_member's_sign": {"agree": 5, "disagree": 0}, "on_each_pair's_order": {"agree": 8, "disagree": 0, "too_close_to_tell": 2}}, "all methods": {"on_each_member's_sign": {"agree": 5, "disagree": 0}, "on_each_pair's_order": {"agree": 0, "disagree": 7, "too_close_to_tell": 3}}, "HSE06-D3(BJ) against r²SCAN+rVV10": {"on_each_member's_sign": {"agree": 5, "disagree": 0}, "on_each_pair's_order": {"agree": 8, "disagree": 0, "too_close_to_tell": 2}, "mean_difference": 0.084, "mean_absolute_difference_as_percent_of_the_mean_size": 5.3, "mean_absolute_difference_in_changes_between_members_as_percent_of_their_mean_size": 23.3}, "rev-vdW-DF2 against r²SCAN+rVV10": {"on_each_member's_sign": {"agree": 5, "disagree": 0}, "on_each_pair's_order": {"agree": 9, "disagree": 0, "too_close_to_tell": 1}, "mean_difference": -0.104, "mean_absolute_difference_as_percent_of_the_mean_size": 6.6, "mean_absolute_difference_in_changes_between_members_as_percent_of_their_mean_size": 35.2}, "ωB97M-V against r²SCAN+rVV10": {"on_each_member's_sign": {"agree": 5, "disagree": 0}, "on_each_pair's_order": {"agree": 9, "disagree": 0, "too_close_to_tell": 1}, "mean_difference": 0.12, "mean_absolute_difference_as_percent_of_the_mean_size": 7.6, "mean_absolute_difference_in_changes_between_members_as_percent_of_their_mean_size": 25.8}, "RPBE against r²SCAN+rVV10": {"on_each_member's_sign": {"agree": 5, "disagree": 0}, "on_each_pair's_order": {"agree": 0, "disagree": 7, "too_close_to_tell": 3}, "mean_difference": -0.008, "mean_absolute_difference_as_percent_of_the_mean_size": 18.3, "mean_absolute_difference_in_changes_between_members_as_percent_of_their_mean_size": 169.8}}}, {"quantity": "the saddle's energy from the gas, in eV", "methods_and_checks": ["Plane-wave PAW DFT on slabs in the DFT code, with no zero-point terms. A learned potential proposed the structures, r²SCAN+rVV10 converged them, and any other method is a single point on those. This sort of step hasn't been checked against measurements. Where 17 of our saddles' energies from the gas were set against experiments, mostly for small molecules on silicon and metals, r²SCAN+rVV10 was off by 0.38 eV on average (70% of their mean size), and too low in 16. On the same structures the error was 0.30 eV (55%) in rev-vdW-DF2, 0.28 eV (51%) in RPBE. RPBE has no dispersion term, so can put a state that dispersion binds, as it does a large adsorbed molecule, far too high. The methods' agreement is therefore also counted without it."], "members": [{"member": "Al(CH₃)₃(g) + H* → Al(CH₃)₂* + CH₄(g)", "note": "Its own record lists a doubt. Its barrier is out of a deeper well, in which a ligand has passed to the surface.", "r²SCAN+rVV10": -0.3, "HSE06-D3(BJ)": -0.52, "rev-vdW-DF2": -0.08, "RPBE": 0.86, "ωB97M-V": -0.36}, {"member": "AlCl₃(g) + H* → AlCl₂* + HCl(g)", "note": "The path rises with no saddle."}, {"member": "Ga(CH₃)₃(g) + H* → Ga(CH₃)₂* + CH₄(g)", "note": "Its own record lists a doubt.", "r²SCAN+rVV10": 0.48, "HSE06-D3(BJ)": 0.39, "rev-vdW-DF2": 0.59, "RPBE": 1.45, "ωB97M-V": 0.63}, {"member": "Ga(C₂H₅)₃(g) + H* → Ga(C₂H₅)₂* + C₂H₆(g)", "note": "Only a later part of the step has a saddle."}, {"member": "GaCl₃(g) + H* → GaCl₂* + HCl(g)", "note": "No path was found."}, {"member": "GeH₄(g) + H* → GeH₃* + H₂(g)", "note": "Its value was withheld."}, {"member": "In(CH₃)₃(g) + H* → In(CH₃)₂* + CH₄(g)", "note": "Its own record lists a doubt.", "r²SCAN+rVV10": 0.35, "HSE06-D3(BJ)": 0.27, "rev-vdW-DF2": 0.49, "RPBE": 1.41, "ωB97M-V": 0.54}, {"member": "Mg(C₅H₅)₂(g) + H* → MgC₅H₅* + C₅H₆(g)", "note": "Its own record lists a doubt. Its path starts with one bond already parted, for which no saddle was located. Its path starts with a bond already parted, so its barrier may be only a later part's.", "r²SCAN+rVV10": 0.52, "HSE06-D3(BJ)": 0.26, "rev-vdW-DF2": 0.52, "RPBE": 1.98, "ωB97M-V": 0.53}, {"member": "SiH₄(g) + H* → SiH₃* + H₂(g)", "note": "Its value was withheld."}], "agreement": {"margin": 0.03, "all methods but RPBE": {"on_each_member's_sign": {"agree": 4, "disagree": 0}, "on_each_pair's_order": {"agree": 4, "disagree": 1, "too_close_to_tell": 1}}, "all methods": {"on_each_member's_sign": {"agree": 3, "disagree": 1}, "on_each_pair's_order": {"agree": 4, "disagree": 1, "too_close_to_tell": 1}}, "HSE06-D3(BJ) against r²SCAN+rVV10": {"on_each_member's_sign": {"agree": 4, "disagree": 0}, "on_each_pair's_order": {"agree": 4, "disagree": 1, "too_close_to_tell": 1}, "mean_difference": -0.162, "mean_absolute_difference_as_percent_of_the_mean_size": 39.4, "mean_absolute_difference_in_changes_between_members_as_percent_of_their_mean_size": 25.9}, "rev-vdW-DF2 against r²SCAN+rVV10": {"on_each_member's_sign": {"agree": 4, "disagree": 0}, "on_each_pair's_order": {"agree": 4, "disagree": 1, "too_close_to_tell": 1}, "mean_difference": 0.117, "mean_absolute_difference_as_percent_of_the_mean_size": 28.5, "mean_absolute_difference_in_changes_between_members_as_percent_of_their_mean_size": 26.6}, "ωB97M-V against r²SCAN+rVV10": {"on_each_member's_sign": {"agree": 4, "disagree": 0}, "on_each_pair's_order": {"agree": 4, "disagree": 1, "too_close_to_tell": 1}, "mean_difference": 0.0725, "mean_absolute_difference_as_percent_of_the_mean_size": 24.8, "mean_absolute_difference_in_changes_between_members_as_percent_of_their_mean_size": 34.4}, "RPBE against r²SCAN+rVV10": {"on_each_member's_sign": {"agree": 3, "disagree": 1}, "on_each_pair's_order": {"agree": 6, "disagree": 0}, "mean_difference": 1.16, "mean_absolute_difference_as_percent_of_the_mean_size": 281.8, "mean_absolute_difference_in_changes_between_members_as_percent_of_their_mean_size": 60.6}}}, {"quantity": "the adsorption energy, in eV", "methods_and_checks": ["Plane-wave PAW DFT on slabs in the DFT code, with no zero-point terms. A learned potential proposed the structures, r²SCAN+rVV10 converged them, and any other method is a single point on those. This sort of step hasn't been checked against measurements. Where 17 of our saddles' energies from the gas were set against experiments, mostly for small molecules on silicon and metals, r²SCAN+rVV10 was off by 0.38 eV on average (70% of their mean size), and too low in 16. On the same structures the error was 0.30 eV (55%) in rev-vdW-DF2, 0.28 eV (51%) in RPBE. RPBE has no dispersion term, so can put a state that dispersion binds, as it does a large adsorbed molecule, far too high. The methods' agreement is therefore also counted without it."], "members": [{"member": "Al(CH₃)₃(g) + H* → Al(CH₃)₂* + CH₄(g)", "note": "Its own record lists a doubt. In its adsorbed state a bond of the surface's own has already changed. Its barrier is out of a deeper well, in which a ligand has passed to the surface.", "r²SCAN+rVV10": -1.81, "HSE06-D3(BJ)": -2.04, "rev-vdW-DF2": -1.55, "RPBE": -0.61, "ωB97M-V": -1.89}, {"member": "AlCl₃(g) + H* → AlCl₂* + HCl(g)", "r²SCAN+rVV10": -2.0, "HSE06-D3(BJ)": -2.27, "rev-vdW-DF2": -1.78, "RPBE": -0.86, "ωB97M-V": -2.06}, {"member": "Ga(CH₃)₃(g) + H* → Ga(CH₃)₂* + CH₄(g)", "note": "Its own record lists a doubt.", "r²SCAN+rVV10": -1.05, "HSE06-D3(BJ)": -1.2, "rev-vdW-DF2": -0.89, "RPBE": -0.04, "ωB97M-V": -1.03}, {"member": "Ga(C₂H₅)₃(g) + H* → Ga(C₂H₅)₂* + C₂H₆(g)", "note": "Its own record lists a doubt. Its path starts with one bond already parted, for which no saddle was located. A deeper minimum, in which a bond had already parted, isn't counted. Its barrier is out of a deeper well, in which a ligand has passed to the surface.", "r²SCAN+rVV10": -1.21, "HSE06-D3(BJ)": -1.4, "rev-vdW-DF2": -1.03, "RPBE": 0.14, "ωB97M-V": -1.23}, {"member": "GaCl₃(g) + H* → GaCl₂* + HCl(g)", "note": "Its value was withheld."}, {"member": "GeH₄(g) + H* → GeH₃* + H₂(g)", "note": "Its own record lists a doubt.", "r²SCAN+rVV10": -0.24, "HSE06-D3(BJ)": -0.35, "rev-vdW-DF2": -0.22, "RPBE": 0.1, "ωB97M-V": -0.3}, {"member": "In(CH₃)₃(g) + H* → In(CH₃)₂* + CH₄(g)", "note": "Its own record lists a doubt.", "r²SCAN+rVV10": -1.07, "HSE06-D3(BJ)": -1.24, "rev-vdW-DF2": -0.91, "RPBE": -0.06, "ωB97M-V": -1.08}, {"member": "SiH₄(g) + H* → SiH₃* + H₂(g)", "note": "Its own record lists a doubt.", "r²SCAN+rVV10": -0.25, "HSE06-D3(BJ)": -0.35, "rev-vdW-DF2": -0.23, "RPBE": 0.11, "ωB97M-V": -0.3}], "agreement": {"margin": 0.03, "all methods but RPBE": {"on_each_member's_sign": {"agree": 7, "disagree": 0}, "on_each_pair's_order": {"agree": 19, "disagree": 0, "too_close_to_tell": 2}}, "all methods": {"on_each_member's_sign": {"agree": 4, "disagree": 3}, "on_each_pair's_order": {"agree": 15, "disagree": 3, "too_close_to_tell": 3}}, "HSE06-D3(BJ) against r²SCAN+rVV10": {"on_each_member's_sign": {"agree": 7, "disagree": 0}, "on_each_pair's_order": {"agree": 19, "disagree": 0, "too_close_to_tell": 2}, "mean_difference": -0.174, "mean_absolute_difference_as_percent_of_the_mean_size": 16.0, "mean_absolute_difference_in_changes_between_members_as_percent_of_their_mean_size": 9.2}, "rev-vdW-DF2 against r²SCAN+rVV10": {"on_each_member's_sign": {"agree": 7, "disagree": 0}, "on_each_pair's_order": {"agree": 19, "disagree": 0, "too_close_to_tell": 2}, "mean_difference": 0.146, "mean_absolute_difference_as_percent_of_the_mean_size": 13.4, "mean_absolute_difference_in_changes_between_members_as_percent_of_their_mean_size": 13.3}, "ωB97M-V against r²SCAN+rVV10": {"on_each_member's_sign": {"agree": 7, "disagree": 0}, "on_each_pair's_order": {"agree": 19, "disagree": 0, "too_close_to_tell": 2}, "mean_difference": -0.0371, "mean_absolute_difference_as_percent_of_the_mean_size": 3.9, "mean_absolute_difference_in_changes_between_members_as_percent_of_their_mean_size": 5.1}, "RPBE against r²SCAN+rVV10": {"on_each_member's_sign": {"agree": 4, "disagree": 3}, "on_each_pair's_order": {"agree": 15, "disagree": 3, "too_close_to_tell": 3}, "mean_difference": 0.916, "mean_absolute_difference_as_percent_of_the_mean_size": 84.0, "mean_absolute_difference_in_changes_between_members_as_percent_of_their_mean_size": 56.5}}}, {"quantity": "the reaction energy, in eV", "methods_and_checks": ["Plane-wave PAW DFT on slabs in the DFT code, with no zero-point terms. A learned potential proposed the structures, r²SCAN+rVV10 converged them, and any other method is a single point on those. This sort of step hasn't been checked against measurements. Where 17 of our saddles' energies from the gas were set against experiments, mostly for small molecules on silicon and metals, r²SCAN+rVV10 was off by 0.38 eV on average (70% of their mean size), and too low in 16. On the same structures the error was 0.30 eV (55%) in rev-vdW-DF2, 0.28 eV (51%) in RPBE. RPBE has no dispersion term, so can put a state that dispersion binds, as it does a large adsorbed molecule, far too high. The methods' agreement is therefore also counted without it."], "members": [{"member": "Al(CH₃)₃(g) + H* → Al(CH₃)₂* + CH₄(g)", "note": "Its own record lists a doubt. Its barrier is out of a deeper well, in which a ligand has passed to the surface.", "r²SCAN+rVV10": -1.36, "HSE06-D3(BJ)": -1.49, "rev-vdW-DF2": -1.27, "RPBE": -0.83, "ωB97M-V": -1.37}, {"member": "AlCl₃(g) + H* → AlCl₂* + HCl(g)", "r²SCAN+rVV10": 0.08, "HSE06-D3(BJ)": -0.18, "rev-vdW-DF2": 0.11, "RPBE": 0.56, "ωB97M-V": 0.04}, {"member": "Ga(CH₃)₃(g) + H* → Ga(CH₃)₂* + CH₄(g)", "note": "Its own record lists a doubt.", "r²SCAN+rVV10": -0.93, "HSE06-D3(BJ)": -1.04, "rev-vdW-DF2": -0.89, "RPBE": -0.53, "ωB97M-V": -0.94}, {"member": "Ga(C₂H₅)₃(g) + H* → Ga(C₂H₅)₂* + C₂H₆(g)", "note": "Its own record lists a doubt. A deeper minimum, in which a bond had already parted, isn't counted. Its barrier is out of a deeper well, in which a ligand has passed to the surface.", "r²SCAN+rVV10": -1.24, "HSE06-D3(BJ)": -1.39, "rev-vdW-DF2": -1.13, "RPBE": -0.46, "ωB97M-V": -1.31}, {"member": "GaCl₃(g) + H* → GaCl₂* + HCl(g)", "r²SCAN+rVV10": 0.23, "HSE06-D3(BJ)": 0.02, "rev-vdW-DF2": 0.29, "RPBE": 0.79, "ωB97M-V": 0.22}, {"member": "GeH₄(g) + H* → GeH₃* + H₂(g)", "note": "Its own record lists a doubt.", "r²SCAN+rVV10": 0.04, "HSE06-D3(BJ)": -0.04, "rev-vdW-DF2": 0.02, "RPBE": 0.29, "ωB97M-V": 0.03}, {"member": "In(CH₃)₃(g) + H* → In(CH₃)₂* + CH₄(g)", "note": "Its own record lists a doubt.", "r²SCAN+rVV10": -0.96, "HSE06-D3(BJ)": -1.06, "rev-vdW-DF2": -0.86, "RPBE": -0.35, "ωB97M-V": -0.91}, {"member": "Mg(C₅H₅)₂(g) + H* → MgC₅H₅* + C₅H₆(g)", "note": "Its own record lists a doubt. Its path starts with a bond already parted, so its barrier may be only a later part's.", "r²SCAN+rVV10": 0.62, "HSE06-D3(BJ)": 0.46, "rev-vdW-DF2": 0.48, "RPBE": 0.6, "ωB97M-V": 0.51}, {"member": "SiH₄(g) + H* → SiH₃* + H₂(g)", "note": "Its own record lists a doubt.", "r²SCAN+rVV10": -0.53, "HSE06-D3(BJ)": -0.59, "rev-vdW-DF2": -0.5, "RPBE": -0.21, "ωB97M-V": -0.54}], "agreement": {"margin": 0.03, "all methods but RPBE": {"on_each_member's_sign": {"agree": 6, "disagree": 2, "too_close_to_tell": 1}, "on_each_pair's_order": {"agree": 34, "disagree": 1, "too_close_to_tell": 1}}, "all methods": {"on_each_member's_sign": {"agree": 6, "disagree": 2, "too_close_to_tell": 1}, "on_each_pair's_order": {"agree": 32, "disagree": 3, "too_close_to_tell": 1}}, "HSE06-D3(BJ) against r²SCAN+rVV10": {"on_each_member's_sign": {"agree": 6, "disagree": 2, "too_close_to_tell": 1}, "on_each_pair's_order": {"agree": 34, "disagree": 1, "too_close_to_tell": 1}, "mean_difference": -0.14, "mean_absolute_difference_as_percent_of_the_mean_size": 21.0, "mean_absolute_difference_in_changes_between_members_as_percent_of_their_mean_size": 8.8}, "rev-vdW-DF2 against r²SCAN+rVV10": {"on_each_member's_sign": {"agree": 8, "disagree": 0, "too_close_to_tell": 1}, "on_each_pair's_order": {"agree": 35, "disagree": 0, "too_close_to_tell": 1}, "mean_difference": 0.0333, "mean_absolute_difference_as_percent_of_the_mean_size": 10.4, "mean_absolute_difference_in_changes_between_members_as_percent_of_their_mean_size": 9.8}, "ωB97M-V against r²SCAN+rVV10": {"on_each_member's_sign": {"agree": 8, "disagree": 0, "too_close_to_tell": 1}, "on_each_pair's_order": {"agree": 34, "disagree": 0, "too_close_to_tell": 2}, "mean_difference": -0.0244, "mean_absolute_difference_as_percent_of_the_mean_size": 5.3, "mean_absolute_difference_in_changes_between_members_as_percent_of_their_mean_size": 5.7}, "RPBE against r²SCAN+rVV10": {"on_each_member's_sign": {"agree": 9, "disagree": 0}, "on_each_pair's_order": {"agree": 33, "disagree": 2, "too_close_to_tell": 1}, "mean_difference": 0.434, "mean_absolute_difference_as_percent_of_the_mean_size": 65.9, "mean_absolute_difference_in_changes_between_members_as_percent_of_their_mean_size": 31.8}}}]}